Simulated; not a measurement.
{"formula": "C10H8Cl2O3", "space_group": "Cc", "property": "spin–orbit splittings at the band edges", "method": {"name": "r²SCAN with spin–orbit coupling", "program": "dft", "known_error": "In our tests on 11 semiconductors with no atom heavier than tellurium, r²SCAN's split-off energies were typically 5% under the measured ones (in Carrier and Wei, arXiv:cond-mat/0403409), while its gaps are usually too narrow, and its spin splittings have had only one test against measurement (Sakano et al., arXiv:1205.3005)."}, "notes": ["The bands, and so the gap, were made self-consistent with spin–orbit coupling, with no atom moved.", "Coordinates of k are in the reciprocal axes of the conventional cell.", "The remaining notes are on the crystal's structure and ground state.", "In a crystal of molecules, the gap in r²SCAN+rVV10 was typically 35 to 45% narrower than by G₀W₀ in our tests."], "structure": {"cell": {"a": 15.704, "b": 3.646, "c": 17.952, "beta": 108.72}, "sites": [["C", "4a", 0, 0.0231, 0], ["C", "4a", 0.0381, 0.0786, 0.9413], ["C", "4a", 0.0521, 0.0928, 0.0773], ["C", "4a", 0.1272, 0.1954, 0.9576], ["C", "4a", 0.1399, 0.2165, 0.0963], ["C", "4a", 0.1613, 0.2441, 0.891], ["C", "4a", 0.1768, 0.2649, 0.0364], ["C", "4a", 0.2446, 0.138, 0.8907], ["C", "4a", 0.2697, 0.1976, 0.8217], ["C", "4a", 0.3798, 0.1415, 0.7597], ["H", "4a", -0.0013, 0.025, 0.8808], ["H", "4a", 0.1317, 0.4056, 0.7868], ["H", "4a", 0.1787, 0.2801, 0.1564], ["H", "4a", 0.2907, 0.0032, 0.941], ["H", "4a", 0.3342, -0.006, 0.2082], ["H", "4a", 0.3795, 0.4342, 0.7478], ["H", "4a", 0.4475, 0.0315, 0.7746], ["H", "4a", 0.4315, 0.4263, 0.986], ["O", "4a", 0.1014, 0.3924, 0.8282], ["O", "4a", 0.2212, 0.3486, 0.761], ["O", "4a", 0.3523, 0.0771, 0.8278], ["Cl", "4a", 0.0078, 0.0263, 0.153], ["Cl", "4a", 0.286, 0.4311, 0.0646]], "relaxed_in": "r²SCAN+rVV10", "starting_structure": "a measured one from the Crystallography Open Database"}, "values": {"r²SCAN_gap_without_the_coupling_eV": 2.99, "r²SCAN_gap_with_the_coupling_eV": 2.99, "valence_top_at": "zone-boundary point k = (1, 0, 0)", "conduction_bottom_at": "near k = (0.33, 0.5, 0.08)", "valence_spin_splitting_meV": 0, "valence_spin_splitting_coefficient_α_eV_Å": "under 0.05", "conduction_spin_splitting_meV": 0, "conduction_spin_splitting_coefficient_α_eV_Å": "under 0.05"}, "ground_state": {"method": "r²SCAN+rVV10", "program": "dft", "energy_above_hull_meV_per_atom": 261, "magnetic_order": "none"}, "notes_on_the_results": {"notes": ["Without the coupling, neither edge is a threefold level that lies clear of the other bands, so no split-off energy is given.", "Spins at the valence edge: the band's two branches lie within 1 meV of each other. Near the zone-boundary point k = (1, 0, 0) they have no splitting that is linear in k, or one with a coefficient under 0.05 eV Å.", "Spins at the conduction edge: the band's two branches lie within 1 meV of each other. Near the zone-boundary point k = (0.5, 0.5, 0) they have no splitting that is linear in k, or one with a coefficient under 0.05 eV Å.", "The remaining notes are on the crystal's structure and ground state.", "Its volume ends 7% smaller than in the measured structure from which it began. The calculation leaves out thermal and zero-point expansion."]}, "run_times": {"this_property": ["r²SCAN single point, 2 runs (46 atoms): 9 s (40 k-points) and 18 s (80 k-points) on 16 vCPUs (AMD EPYC).", "r²SCAN single point with band energies, 2 runs (46 atoms, 40 k-points): 17 s (bands at 32 k-points) and 40 s (bands at 61 k-points) on 16 vCPUs.", "r²SCAN+SOC single point with band energies (46 atoms, 40 k-points, with a search for the band edges over many further k-points): 79 s on 16 vCPUs (AMD EPYC).", "Together these used 43 vCPU-minutes."]}}